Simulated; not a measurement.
{"formula": "AgCd2GaSe4", "space_group": "I-42m", "property": "Seebeck coefficient against doping and temperature", "of": {"carriers": "electrons"}, "method": {"name": "Boltzmann equation at a constant relaxation time, on r²SCAN's bands with spin–orbit coupling and without rVV10", "program": "The DFT code and BoltzTraP2 26.3.1", "known_error": "In our tests on 18 doped crystals with gaps under 1 eV in r²SCAN, it missed 76 measured coefficients by 24 μV/K in the median, and nine in ten by under 100."}, "notes": ["BoltzTraP2 interpolated the bands from 162 k-points that symmetry leaves distinct, and misses further points near the edges by about 2 meV.", "Each mass is that of one parabolic band with as many electrons and the same conductivity or Seebeck coefficient. Those are of the electrons alone, and count the undoped crystal's own among them.", "The values without an axis are for grains of all orientations side by side.", "While one sign of carrier conducts, the coefficient depends on how the relaxation time changes with energy, and not on its length. The second set of values has scattering in proportion to the density of states, which in doped crystals missed measurements by more, nearly always falling short, and sometimes had the wrong sign.", "The highest power factor is sought among the dopings of 10¹⁷ to 10²¹ per cm³ that give the coefficient the carriers' own sign, and leave the Fermi level within 0.5 eV of the gap.", "Doping only moves the Fermi level in the static crystal's bands, which is crude at 10²¹ per cm³. Phonon drag and polarons are left out, and whether the crystal can be so doped or so heated isn't calculated.", "The remaining notes are on the crystal's structure and ground state.", "r²SCAN+rVV10 puts Cu's and Ag's filled d levels too high, so such a compound's gap is typically 0.6 to 1.1 eV too narrow, and can close."], "caution": "Some of these results are doubtful; see the notes after them.", "structure": {"cell": {"a": 6.053, "c": 11.533}, "sites": [["Ag", "2a", 0, 0, 0], ["Cd", "4d", 0, 0.5, 0.25], ["Ga", "2b", 0, 0, 0.5], ["Se", "8i", 0.2334, 0.2334, 0.383]], "relaxed_in": "r²SCAN+rVV10", "starting_structure": "a calculated one from the Alexandria database"}, "values": {"net_doping_per_cm3": [1e+18, 1e+19, 1e+20, 1e+21], "seebeck_coefficient_microvolt_per_K": {"300 K": [-206, -69, null, null], "600 K": [-296, -127, null, null], "900 K": [-351, -174, null, null]}, "seebeck_coefficient_with_scattering_by_density_of_states_microvolt_per_K": {"300 K": [-155, -34, null, null], "600 K": [-236, -74, null, null], "900 K": [-287, -111, null, null]}, "seebeck_coefficient_by_axis_microvolt_per_K": {"a": {"300 K": [-206, -69, null, null], "600 K": [-297, -128, null, null], "900 K": [-352, -175, null, null]}, "c": {"300 K": [-205, -68, null, null], "600 K": [-295, -127, null, null], "900 K": [-350, -173, null, null]}}, "conductivity_over_relaxation_time_1e18_per_ohm_m_s": {"300 K": [0.26, 2.2, null, null], "600 K": [0.23, 2.1, null, null], "900 K": [0.21, 1.9, null, null]}, "conductivity_over_relaxation_time_by_axis_1e18_per_ohm_m_s": {"a": {"300 K": [0.25, 2.2, null, null], "600 K": [0.23, 2.0, null, null], "900 K": [0.21, 1.9, null, null]}, "c": {"300 K": [0.27, 2.3, null, null], "600 K": [0.24, 2.1, null, null], "900 K": [0.22, 2.0, null, null]}}, "undoped_seebeck_coefficient_microvolt_per_K": {"600 K": -572, "900 K": -396}, "undoped_seebeck_coefficient_with_scattering_by_density_of_states_microvolt_per_K": {"600 K": -713, "900 K": -458}, "undoped_seebeck_coefficient_by_axis_microvolt_per_K": {"a": {"600 K": -582, "900 K": -398}, "c": {"600 K": -555, "900 K": -390}}, "undoped_conductivity_over_relaxation_time_1e18_per_ohm_m_s": {"600 K": 0.00091, "900 K": 0.031}, "undoped_conductivity_over_relaxation_time_by_axis_1e18_per_ohm_m_s": {"a": {"600 K": 0.00088, "900 K": 0.03}, "c": {"600 K": 0.00095, "900 K": 0.032}}, "undoped_carriers_of_each_sign_per_cm3": {"600 K": 3400000000000000.0, "900 K": 1.3e+17}, "fermi_level_above_the_conduction_band_bottom_eV": {"300 K": [0.02, 0.15, null, null], "600 K": [-0.04, 0.13, null, null], "900 K": [-0.12, 0.1, null, null]}, "conductivity_mass_in_electron_masses": {"300 K": [0.11, 0.13, null, null], "600 K": [0.12, 0.14, null, null], "900 K": [0.14, 0.15, null, null]}, "seebeck_mass_in_electron_masses": {"300 K": [0.1, 0.11, null, null], "600 K": [0.11, 0.11, null, null], "900 K": [0.11, 0.12, null, null]}, "highest_power_factor_over_relaxation_time_1e10_W_per_m_K2_s": {"300 K": 1.2, "600 K": 3.4, "900 K": 6.1}, "doping_at_that_power_factor_per_cm3": {"300 K": 3e+18, "600 K": 9e+18, "900 K": 2e+19}, "seebeck_coefficient_at_that_power_factor_microvolt_per_K": {"300 K": -133, "600 K": -132, "900 K": -133}, "gap_of_these_bands_eV": 0.86}, "ground_state": {"method": "r²SCAN+rVV10", "program": "dft", "energy_above_hull_meV_per_atom": 2, "magnetic_order": "none"}, "notes_on_the_results": {"notes": ["The bands have a gap of 0.86 eV, against a gap of 0.92 eV without spin–orbit coupling.", "Within 0.3 eV of their bottom, the conduction bands have minima at Γ (one valley).", "The undoped values hang on the gap, and the coefficient above all on the assumption that electrons and holes have the same relaxation time. At 600 K they hold only for a perfect crystal, since a real one's defects can outnumber so few carriers. At 300 K the gap is too wide for the sums to give them.", "A null Seebeck coefficient at one doping is where the Fermi level would lie over 0.5 eV beyond the gap, which wasn't calculated."]}, "run_times": {"this_property": ["r²SCAN single point, 2 runs (8 atoms): 9 s (75 k-points) and 14 s (200 k-points) on 4 vCPUs (AMD EPYC).", "r²SCAN single point with band energies, 2 runs (8 atoms, 5×5×5 k-mesh): 10 s (bands at 3 k-points) and 25 s (bands at 70 k-points) on 4 vCPUs (AMD EPYC).", "r²SCAN+SOC single point with band energies, 4 runs (8 atoms, 5×5×5 k-mesh): from 18 s (bands at 16 k-points) to 38 s (bands at 68 k-points) on 16 vCPUs (AMD EPYC), summing to 1.9 min.", "BoltzTraP2, band interpolation and Boltzmann transport (8 atoms, 10 bands, 162 irreducible k-points): 8 s on 4 vCPUs (AMD EPYC).", "BoltzTraP2, band interpolation and search for valleys (8 atoms, 10 bands, 162 irreducible k-points): 7 s on 4 vCPUs (AMD EPYC).", "Together these used 36 vCPU-minutes."]}}